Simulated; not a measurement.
{"material": "amorphous La₀.₈Y₀.₂O₁.₀₉N₀.₂₇ on monolayer MoSe₂", "family": "amorphous insulators on monolayer channels", "design": {"channel": "MoSe2", "host": "La", "guest": "Y", "share": 0.2, "nitrogen": 0.2}, "what": "one cell of amorphous La₀.₈Y₀.₂O₁.₀₉N₀.₂₇", "formula": "La31Y8N11O42", "method": "Quenched from the melt with the learned potential PET-MAD, which also gave the vibrations, and relaxed with its cell in r²SCAN (our DFT code). The gap with vibrations is from one snapshot, so its difference from the gap at rest is noisy. A gap is at Γ. It passes over one filled level for every 20 anions, and up to as many empty ones that are spread over fewer than ten atoms. The optical permittivity is from r²SCAN in VASP.", "check_against_measurements": {"summary": "This method failed its check, against 20 barriers for holes by photoemission on MoS₂ and WS₂ of one or more layers. A change of insulator was 1.31 eV off (root mean square), where 0.5 was allowed and predicting no change gives 1.28. The values were 1.0 eV off, and the worst, one each of TiO₂ and ZnO, 2.5 eV. Three changes of channel on silica were 0.95 eV off, against 0.57. Six conduction edges by internal photoemission were from 0.4 eV too low to 1.4 eV too high. These figures are from before hydrogen was tethered to the anions in the melt. The channel's gap, which the barrier for electrons subtracts, is unchecked, as are the density, the permittivity and the bonds.", "properties": {}}, "caveats": ["By our own rule, a cell is partly crystallised if its cations' strongest Bragg peak is over half a perfect crystal's. Glassy ones have 0.15 to 0.4 of it, and some lie between.", "The hybrid's gaps of these glasses can miss those of real films by about 2 eV either way. Silica's is 9.9 eV against a measured 8.9 (Afanas'ev and Stesmans, 2000)."], "quench_ps": 13.8, "partly_crystallised": false, "density_g_cm3": 5.686, "optical_permittivity_zz": 4.74, "gap_ev": {"r2scan": 2.204, "hse06": 2.971, "dielectric_dependent_pbe0": 3.418, "dielectric_dependent_pbe0_with_vibrations": 3.347}, "cations": {"La": {"anions_around": 5.806, "median_bond_angstrom": 2.468}, "Y": {"anions_around": 5.75, "median_bond_angstrom": 2.296}}, "largest_force_left_ev_angstrom": 0.057, "structure_from_learned_potential": {"lattice_angstrom": [[11.97, 0.0, 0.0], [0.0, 11.97, 0.0], [0.0, 0.0, 11.97]], "sites_fractional": [["Y", 0.3054, 0.211, 0.8334], ["La", 0.372, 0.3853, 0.0827], ["Y", 0.7677, 0.5013, 0.7578], ["N", 0.5861, 0.0135, 0.2275], ["La", 0.5819, 0.2568, 0.815], ["Y", 0.8618, 0.2574, 0.6255], ["O", 0.4572, 0.2695, 0.9535], ["O", 0.1325, 0.2125, 0.7505], ["La", 0.7023, 0.8928, 0.1304], ["Y", 0.8515, 0.8476, 0.6581], ["La", 0.3429, 0.5017, 0.779], ["La", 0.1072, 0.4809, 0.2697], ["N", 0.366, 0.3177, 0.6897], ["N", 0.0433, 0.0974, 0.1849], ["La", 0.331, 0.6204, 0.4306], ["La", 0.5946, 0.6994, 0.6046], ["O", 0.767, 0.5227, 0.2473], ["La", 0.0107, 0.902, 0.1261], ["N", 0.1957, 0.6633, 0.2766], ["O", 0.4687, 0.101, 0.7596], ["O", 0.4501, 0.4733, 0.3682], ["O", 0.9762, 0.7477, 0.7766], ["La", 0.1011, 0.0603, 0.6264], ["O", 0.9747, 0.2314, 0.9841], ["O", 0.2178, 0.4384, 0.427], ["La", 0.8776, 0.187, 0.1543], ["La", 0.4823, 0.1049, 0.0808], ["O", 0.653, 0.7899, 0.9721], ["O", 0.9039, 0.0335, 0.641], ["Y", 0.3498, 0.3174, 0.3535], ["O", 0.2775, 0.1045, 0.9929], ["La", 0.5754, 0.579, 0.2594], ["La", 0.5402, 0.8781, 0.3786], ["O", 0.5309, 0.0445, 0.479], ["La", 0.175, 0.3468, 0.5969], ["O", 0.9565, 0.339, 0.2641], ["N", 0.4535, 0.5685, 0.0762], ["La", 0.1016, 0.6762, 0.9177], ["O", 0.4385, 0.7225, 0.2914], ["O", 0.2831, 0.7044, 0.8492], ["O", 0.7712, 0.9154, 0.812], ["N", 0.6703, 0.5664, 0.4709], ["La", 0.8317, 0.4202, 0.4002], ["La", 0.097, 0.7971, 0.397], ["O", 0.9176, 0.8534, 0.2957], ["O", 0.4731, 0.2579, 0.2167], ["N", 0.1692, 0.8256, 0.0365], ["O", 0.5063, 0.7674, 0.7717], ["O", 0.7235, 0.8459, 0.512], ["La", 0.6105, 0.1701, 0.3559], ["O", 0.2571, 0.1854, 0.4808], ["La", 0.3184, 0.7833, 0.6727], ["La", 0.839, 0.0866, 0.8785], ["O", 0.416, 0.5789, 0.6153], ["O", 0.1852, 0.7132, 0.5443], ["O", 0.2501, 0.9674, 0.7136], ["O", 0.81, 0.1386, 0.3342], ["O", 0.7216, 0.3043, 0.5202], ["O", 0.6484, 0.0991, 0.9428], ["La", 0.5446, 0.4251, 0.552], ["La", 0.8714, 0.9916, 0.4288], ["O", 0.4515, 0.9259, 0.9971], ["O", 0.9683, 0.5608, 0.4151], ["La", 0.3222, 0.7212, 0.1385], ["La", 0.021, 0.6044, 0.622], ["La", 0.0456, 0.3776, 0.8565], ["La", 0.8115, 0.6984, 0.3898], ["N", 0.2194, 0.3139, 0.2098], ["La", 0.5619, 0.6275, 0.9226], ["O", 0.0448, 0.5091, 0.0123], ["O", 0.8545, 0.0013, 0.0557], ["O", 0.5878, 0.4643, 0.7608], ["La", 0.2782, 0.924, 0.918], ["O", 0.7627, 0.6824, 0.7141], ["O", 0.4365, 0.7921, 0.5212], ["La", 0.5722, 0.9363, 0.8409], ["O", 0.4828, 0.2636, 0.4705], ["O", 0.7765, 0.2454, 0.7875], ["N", 0.7593, 0.565, 0.9313], ["Y", 0.1464, 0.2071, 0.0689], ["N", 0.9227, 0.4274, 0.6785], ["La", 0.87, 0.5451, 0.0843], ["O", 0.231, 0.3416, 0.9413], ["N", 0.1565, 0.5027, 0.7359], ["La", 0.097, 0.184, 0.3514], ["O", 0.0678, 0.9958, 0.4415], ["O", 0.6715, 0.7618, 0.2678], ["Y", 0.8159, 0.7462, 0.8912], ["O", 0.9498, 0.7787, 0.5223], ["O", 0.016, 0.2276, 0.5264], ["Y", 0.411, 0.14, 0.5801], ["O", 0.9211, 0.732, 0.0386]]}, "structure_after_r2scan": {"lattice_angstrom": [[12.093, 0.116, 0.101], [0.116, 11.651, -0.007], [0.101, -0.007, 12.114]], "sites_fractional": [["Y", 0.2963, 0.2104, 0.8324], ["La", 0.3677, 0.3813, 0.083], ["Y", 0.7736, 0.4843, 0.7652], ["N", 0.5984, 0.0048, 0.229], ["La", 0.5719, 0.2584, 0.8108], ["Y", 0.8641, 0.256, 0.6337], ["O", 0.4525, 0.2637, 0.9541], ["O", 0.128, 0.2202, 0.7479], ["La", 0.7223, 0.8772, 0.1338], ["Y", 0.8429, 0.8589, 0.6528], ["La", 0.3411, 0.5069, 0.7811], ["La", 0.1086, 0.4896, 0.2533], ["N", 0.3816, 0.3156, 0.7018], ["N", 0.0377, 0.1026, 0.1891], ["La", 0.336, 0.6221, 0.4271], ["La", 0.5951, 0.6822, 0.6152], ["O", 0.7452, 0.4208, 0.2251], ["La", 0.0113, 0.9109, 0.1319], ["N", 0.2084, 0.6734, 0.2772], ["O", 0.4883, 0.0908, 0.751], ["O", 0.4461, 0.4643, 0.3685], ["O", 0.9822, 0.7528, 0.7844], ["La", 0.1062, 0.0663, 0.616], ["O", 0.9752, 0.2315, 0.9833], ["O", 0.2117, 0.4388, 0.4267], ["La", 0.8741, 0.2061, 0.1573], ["La", 0.4863, 0.0966, 0.0805], ["O", 0.661, 0.7906, 0.9709], ["O", 0.9017, 0.0447, 0.6353], ["Y", 0.3433, 0.3138, 0.3591], ["O", 0.2733, 0.1033, 0.99], ["La", 0.5848, 0.5504, 0.2606], ["La", 0.5501, 0.8711, 0.387], ["O", 0.5085, 0.0364, 0.467], ["La", 0.1563, 0.358, 0.5975], ["O", 0.9751, 0.3351, 0.2701], ["N", 0.4417, 0.5696, 0.0631], ["La", 0.1, 0.6808, 0.9373], ["O", 0.459, 0.7196, 0.2894], ["O", 0.2649, 0.7226, 0.835], ["O", 0.7731, 0.9211, 0.8114], ["N", 0.6634, 0.5703, 0.4488], ["La", 0.8322, 0.3974, 0.3914], ["La", 0.0881, 0.79, 0.394], ["O", 0.8955, 0.8681, 0.2945], ["O", 0.4693, 0.2493, 0.2185], ["N", 0.1695, 0.8326, 0.0387], ["O", 0.5044, 0.7606, 0.7746], ["O", 0.7214, 0.8544, 0.5152], ["La", 0.6001, 0.1685, 0.3475], ["O", 0.246, 0.1838, 0.4988], ["La", 0.3196, 0.7938, 0.6644], ["La", 0.8315, 0.0966, 0.889], ["O", 0.4111, 0.5756, 0.614], ["O", 0.1871, 0.7225, 0.5413], ["O", 0.2686, 0.9958, 0.6996], ["O", 0.8037, 0.1719, 0.3423], ["O", 0.7219, 0.3148, 0.5442], ["O", 0.6433, 0.101, 0.9424], ["La", 0.5394, 0.4164, 0.5533], ["La", 0.8744, 0.0129, 0.424], ["O", 0.446, 0.9154, 0.0027], ["O", 0.9524, 0.5704, 0.3586], ["La", 0.3403, 0.7335, 0.1427], ["La", 0.0253, 0.6191, 0.6458], ["La", 0.0422, 0.3849, 0.8657], ["La", 0.81, 0.7016, 0.3957], ["N", 0.2224, 0.3077, 0.2106], ["La", 0.5691, 0.6248, 0.9252], ["O", 0.0399, 0.5157, 0.0462], ["O", 0.8515, 0.0131, 0.0611], ["O", 0.5913, 0.4825, 0.7553], ["La", 0.2806, 0.9193, 0.9152], ["O", 0.7714, 0.6782, 0.7102], ["O", 0.4464, 0.7859, 0.5235], ["La", 0.5761, 0.9328, 0.8439], ["O", 0.4742, 0.2575, 0.4742], ["O", 0.7736, 0.2689, 0.7958], ["N", 0.7744, 0.5577, 0.9332], ["Y", 0.1437, 0.2066, 0.0697], ["N", 0.9381, 0.4299, 0.6811], ["La", 0.8549, 0.5581, 0.1055], ["O", 0.2234, 0.3416, 0.9441], ["N", 0.1577, 0.506, 0.7478], ["La", 0.0997, 0.1912, 0.3468], ["O", 0.0681, 0.9932, 0.4366], ["O", 0.7238, 0.6921, 0.2186], ["Y", 0.8219, 0.7433, 0.8856], ["O", 0.948, 0.7748, 0.5282], ["O", 0.0065, 0.2348, 0.5182], ["Y", 0.4038, 0.1298, 0.5884], ["O", 0.9169, 0.7477, 0.0376]]}, "run_times": ["r²SCAN and HSE06 on the channel in our DFT code, 2 runs (3 to 12 atoms): 10 to 58 s each on 16 vCPUs (AMD EPYC).", "melt, quench and vibrations of the glass with PET-MAD, 6 runs (92 atoms): 670 to 2,050 s each on 4 vCPUs (AMD EPYC, Intel Xeon).", "r²SCAN relaxation of the glass in our DFT code, 6 runs (92 atoms): 387 to 1,083 s each on 16 vCPUs (AMD EPYC, Intel Xeon).", "levels of the glass in our DFT code, once with HSE06 and twice with dielectric-dependent PBE0, 6 runs (92 atoms): 293 to 588 s each on 16 vCPUs (AMD EPYC, Intel Xeon).", "melt and quench of the film with PET-MAD, 16 runs (118 atoms): 1,355 to 2,340 s each on 4 vCPUs (AMD EPYC).", "relaxation of the sheet on the film with PET-MAD and D3, 16 runs (154 atoms): 227 to 676 s each on 4 vCPUs (AMD EPYC, Intel Xeon).", "r²SCAN+rVV10 relaxation of the stack in our DFT code, 16 runs (154 atoms): 108 to 465 s each on 16 vCPUs (AMD EPYC, Intel Xeon)."]}